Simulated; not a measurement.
{"formula": "Ca3(BO3)2", "space_group": "R-3c", "property": "point defect", "of": {"defect": "Si on B's site"}, "method": {"name": "DD-RSH-CAM supercell at one k-point, with the atoms held where r²SCAN left them after a search in PBEsol, and corrected for its size", "program": "VASP 6.6.1, with our DFT code for the band gap and the permittivities, and pydefect 0.10.1 for the correction", "known_error": "Seventeen donors' levels were 0.19 eV from measured ones on average, but the six deeper than 0.1 eV were 0.4 off and the worst 1.7."}, "notes": ["Charges from +1 to −1 were calculated, in a supercell of 88 atoms whose images lie 10.7 Å apart. There, at one mean-value k-point, away from Γ, VASP relaxed eight defect structures with PBEsol, and then, with r²SCAN, the best at each charge that the defect held. A relaxation stops, often at its first step in the second functional, once it is predicted to gain under 4 meV more in the first or 8 meV in the second, and that gain is counted. One that runs out of steps may have up to 50 meV left. The size correction (after Kumagai and Oba) uses a static permittivity of 9.1 to 12.4 by axis.", "Only the nearest neighbours are listed, so longer bonds may be left out.", "In our tests on nine oxides of Zn, Cd or main-group metals, DD-RSH-CAM's gap was always wider than the measured one, by 0.7 eV on average. So this gap may be too wide, and levels may lie nearer one edge or both than is given.", "The remaining notes are on the crystal's structure and ground state.", "The gap in r²SCAN is typically 20 to 30% too narrow, by our tests."], "caution": "Some of these results are doubtful; see the notes after them.", "structure": {"cell": {"a": 8.624, "c": 11.773}, "sites": [["Ca", "18e", 0.3586, 0, 0.25], ["B", "12c", 0, 0, 0.1174], ["O", "36f", 0.0129, 0.1663, 0.385]], "relaxed_in": "r²SCAN", "starting_structure": "a measured one from the Crystallography Open Database"}, "values": {"host_band_gap_eV": 8.79, "stable_charges": [1, 0, -1], "transition_levels": [{"charges": "+1/0", "above_valence_band_eV": 5.1, "below_conduction_band_eV": 3.69}, {"charges": "0/-1", "above_valence_band_eV": 5.36, "below_conduction_band_eV": 3.43}]}, "ground_state": {"method": "r²SCAN", "program": "our DFT code", "energy_above_hull_meV_per_atom": 0, "magnetic_order": "none"}, "notes_on_the_results": {"notes": ["VASP then ran DD-RSH-CAM on three of the defect's structures and on the perfect cell, with the atoms held. Those are the states that were stable in r²SCAN or might become so, and the hybrid hasn't tested any other charge. The valence-band top is the perfect cell's highest level, moved by r²SCAN's step from its k-point to the true top, and the gap of 8.8 eV is DD-RSH-CAM's by our DFT code. DD-RSH-CAM's share of exact exchange falls from 100% at short range to 33% at long range, which is the inverse of the crystal's electronic permittivity, and is half way between at 0.3 Å.", "As the Fermi level rises through the gap, the defect's charge goes from +1 to 0, then −1. (+1/0) lies 5.10 eV above the valence-band top and 3.69 eV below the conduction-band bottom. (0/−1) lies 5.36 eV above the valence-band top and 3.43 eV below the conduction-band bottom.", "Counting from the valence-band top, the study from r²SCAN's energies, in HSE06's gap of 6.8 eV, has (+1/0) at 3.43 eV; (0/−1) at 3.75 eV. That puts (+1/0) 3.32 eV and (0/−1) 3.00 eV below HSE06's conduction-band bottom.", "At a charge of +1, it has 3 O at 1.56 Å, where B had 3 O at 1.38 Å. At a charge of 0, with one unpaired electron and 35% of the atoms' spin on one Si, it has 3 O at 1.62 Å, where B had 3 O at 1.38 Å, and lies 0.5 Å off the site. At a charge of −1, it has 3 O at 1.66 Å, where B had 3 O at 1.38 Å, and lies 0.6 Å off the site.", "At a charge of 0, DD-RSH-CAM leaves a force of 0.9 eV/Å, net of any in the perfect cell, on an atom, so that state might gain up to some tenths of an eV by relaxing.", "The remaining notes are on the crystal's structure and ground state.", "Learned potentials relaxed some other structures of this formula and put them higher, and DFT didn't calculate them, so one may still be lower."]}, "run_times": {"this_property": ["Our DFT code, r²SCAN DFPT permittivity and Born charges with their ground state (22 atoms, 50 k-points, further k-points of its own for the field's response): 7 s on 16 vCPUs (AMD EPYC).", "Our DFT code, RPA@r²SCAN dielectric matrix at one q-point with its ground state (22 atoms, 4 k-points, 1,054 empty bands, 150 eV screening cutoff): 21 s on 16 vCPUs (AMD EPYC).", "Our DFT code, DD-RSH-CAM single point (22 atoms, 3×3×3 k-mesh): 28 s on 16 vCPUs (AMD EPYC).", "Our DFT code, DD-RSH-CAM's screened stand-in single point with band energies (22 atoms, 3×3×3 k-mesh, bands at 1 k-point): 36 s on 16 vCPUs (AMD EPYC).", "Our DFT code, r²SCAN single point (22 atoms, 50 k-points): 4 s on 4 vCPUs (AMD EPYC 9R45).", "Our DFT code, HSE06 single point with band energies (22 atoms, 3×3×3 k-mesh, bands at 1 k-point): 49 s on 16 vCPUs (AMD EPYC).", "Our DFT code, r²SCAN single point with band energies (22 atoms, 108 k-points, bands at 4 k-points): 10 s on 4 vCPUs (AMD EPYC).", "Our DFT code, r²SCAN DFPT Γ-point phonons, permittivity and Born charges with their ground state (22 atoms, 50 k-points, further k-points of its own for the field's response): 35 s on 16 vCPUs (AMD EPYC).", "pydefect, finite-size charge corrections, 9 runs: 2 to 3 s each on 4 vCPUs, summing to 24 s.", "Its runs, timed or not, include those on the perfect crystal, and the semilocal search for the defect's structures."]}}